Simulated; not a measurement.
{"formula": "BaSrZnWO6", "space_group": "F-43m", "property": "dielectric response", "method": {"name": "r²SCAN perturbation theory, at 0 K", "program": "dft"}, "notes": ["The indices and the reflectance, at normal incidence, hold well below the gap and above the vibrations, and the polarisability is by Clausius and Mossotti's relation.", "Tensors have x along a and y in the plane of a and b, and a Born tensor is that of the atom at its site's listed position, with a row for each direction of the field.", "The listed frequencies are harmonic, at Γ and transverse, with each degenerate set given once, and a negative one is imaginary. Stability away from Γ wasn't calculated.", "The values leave out spin–orbit coupling.", "The remaining notes are on the crystal's structure and ground state.", "In a wide-gap oxide of Ti, V, Nb, Ta, Mo or W, the gap in r²SCAN is typically 0 to 15% below the measured edge of absorption, by our tests."], "caution": "Some of these results are doubtful; see the notes after them.", "structure": {"cell": {"a": 8.039}, "sites": [["Ba", "4a", 0, 0, 0], ["Sr", "4b", 0.5, 0.5, 0.5], ["Zn", "4c", 0.25, 0.25, 0.25], ["W", "4d", 0.75, 0.75, 0.75], ["O", "24g", 0.5111, 0.25, 0.25]], "relaxed_in": "r²SCAN", "starting_structure": "a calculated one from the Materials Project"}, "values": {"static_permittivity": null, "electronic_permittivity": 4.47, "ionic_permittivity": null, "refractive_index": 2.11, "principal_refractive_indices": [2.113, 2.113, 2.113], "birefringence": 0.0, "reflectance_below_the_gap": 0.128, "electronic_polarisability_Å3_per_formula_unit": 16.6, "static_permittivity_tensor": null, "electronic_permittivity_tensor": [[4.47, 0, 0], [0, 4.47, 0], [0, 0, 4.47]], "born_charges_e": [{"site": "Ba", "mean": 2.79}, {"site": "Sr", "mean": 2.6}, {"site": "Zn", "mean": 3.14}, {"site": "W", "mean": 7.13}, {"site": "O", "mean": -2.61, "tensor": [[-4.13, 0, 0], [0, -1.85, 0.09], [0, 0.09, -1.85]]}], "infrared_active_frequencies_cm-1": [93, 136, 172, 292, 433, 603], "permittivity_that_each_adds": null, "other_optical_frequencies_cm-1": [-67, 247, 563, 840], "highest_polar_longitudinal_frequency_cm-1": 734}, "ground_state": {"method": "r²SCAN", "program": "dft", "energy_above_hull_meV_per_atom": 13, "magnetic_order": "none"}, "notes_on_the_results": {"notes": ["The static permittivity is too unsure to count as a result. A vibration at Γ is imaginary, at 67i cm⁻¹, so in r²SCAN the crystal would distort, unless zero-point motion or heat holds it. The ions' response holds only at a minimum. Moving the atoms along the vibration at 67i cm⁻¹ would lower the space group to I-4, R3 or Cm, or further, depending on how its components are combined. As calculated, the static permittivity would be 38.6.", "The lowest optical vibration's kinetic energy is 100% O, and the highest one's 100% O."], "on_the_method": {"known_error": "In our tests against measurements, in r²SCAN, electronic permittivities under 5, in transition metals' compounds, were typically 10% off (4 crystals)."}}, "run_times": {"this_property": ["r²SCAN DFPT Γ-point phonons, permittivity and Born charges with their ground state (10 atoms, 4×4×4 k-mesh, further k-points of its own for the field's response): 41 s on 4 vCPUs (AMD EPYC)."]}}